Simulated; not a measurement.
{"formula": "TiPt2Al4", "space_group": "R-3m", "property": "relaxed structure and formation energy", "method": {"name": "r²SCAN", "program": "dft", "known_error": "On alloys and other crystals with few anions or none in our tests, it missed measured formation enthalpies by 0.05 eV per atom and volumes by 1.5% on average. Its competing phases and elements may have used any of our builds. Put on one zero, their energies agreed within 0.13 meV per atom in nine of ten, but about one magnetic run in fifty ended in another state."}, "notes": ["A learned potential took the relaxation's first steps, and DFT finished it. No distortion of lower symmetry was looked for, except any that an order of spins or orbitals brings, so the crystal may be unstable against one.", "The values with spin–orbit coupling rest on a further run, with no atom moved and the spins started along c. All the others leave it out.", "The hull is built from a list of measured and predicted phases of these elements, in the same method. Most of those were relaxed by a learned potential and then loosely by DFT, which in a few left the potential's cell as it was.", "In our tests the cohesive energies of 22 transition metals missed by 0.4 eV per atom on average, and a compound carries its elements' errors in proportion.", "The states at the Fermi level are averaged over about 0.1 eV.", "A label such as Al1 counts that element's sites, in the structure's order.", "The formation energy is relative to ω-Ti (lower in r²SCAN than its usual form), fcc Pt and fcc Al.", "Our list of phases has no other structure of this formula, so none was compared.", "r²SCAN can give a metal moments that are too large, or that the real one lacks, and can choose the wrong order."], "caution": "Some of these results are doubtful; see the notes after them.", "structure": {"cell": {"a": 4.279, "c": 20.883}, "sites": [["Ti", "3a", 0, 0, 0], ["Pt", "6c", 0, 0, 0.2524], ["Al", "6c", 0, 0, 0.1315], ["Al", "6c", 0, 0, 0.3894]], "relaxed_in": "r²SCAN", "before_relaxation": {"source": "a guess, made by putting other elements into another crystal's structure, and relaxing or resizing it with learned potentials", "space_group": "R-3m", "cell": {"a": 4.291, "c": 20.684}, "sites": [["Ti", "3a", 0, 0, 0], ["Pt", "6c", 0, 0, 0.2536], ["Al", "6c", 0, 0, 0.1316], ["Al", "6c", 0, 0, 0.3893]]}}, "values": {"formation_energy_eV_per_atom": -0.933, "energy_above_hull_meV_per_atom": 1, "cohesive_energy_eV_per_atom": 5.28, "band_gap_eV": 0.0, "states_at_fermi_level_per_eV_per_atom": 0.45, "unenhanced_sommerfeld_coefficient_mJ_per_K2_per_mol_of_atoms": 1.06, "density_g_per_cm3": 8.21, "volume_Å3_per_atom": 15.77, "magnetic_order": "antiferromagnetic", "kind_of_order_is_decided_in_this_method": false, "net_moment_μB_per_formula_unit": 0.0, "formation_energy_with_spin_orbit_eV_per_atom": -0.929, "band_gap_with_spin_orbit_eV": 0.0, "states_at_fermi_level_with_spin_orbit_per_eV_per_atom": 0.45, "dimensions_of_bonding": 3, "is_polar": false, "nearest_neighbours_Å": {"Pt–Al": 2.52, "Ti–Al": 2.73}, "neighbours": {"Ti": "8 Al (6 at 2.73 and 2 at 2.75 Å) and 6 Pt at 2.99 Å", "Pt": "8 Al at 2.52 to 2.86 Å and 3 Ti at 2.99 Å", "Al1": "4 Pt (1 at 2.53 and 3 at 2.69 Å), 1 Ti at 2.75 Å and 6 Al (3 at 2.87 and 3 at 2.93 Å)", "Al2": "4 Pt (3 at 2.52 and 1 at 2.86 Å), 3 Ti at 2.73 Å and 3 Al at 2.93 Å"}, "lowest_mixture_of_other_formulas": [{"formula": "Ti6Pt7Al16", "space_group": "Fm-3m", "share_of_atoms": 0.691, "formation_energy_eV_per_atom": -0.879, "structure_is_from": "the Materials Project"}, {"formula": "Pt2Al3", "space_group": "P-3m1", "share_of_atoms": 0.238, "formation_energy_eV_per_atom": -1.083, "structure_is_from": "the Materials Project"}, {"formula": "PtAl2", "space_group": "Fm-3m", "share_of_atoms": 0.071, "formation_energy_eV_per_atom": -0.966, "structure_is_from": "the Materials Project"}], "energy_above_that_mixture_meV_per_atom": 1}, "notes_on_the_results": {"notes": ["The relaxed crystal is itself among the listed phases, one built by analogy with a form of MnPt₂Al₄.", "The magnetic order is undecided, since the lowest states are too close to rank with confidence.", "In its magnetic order, a distortion strains the crystal by up to 0.4% and shifts atoms by up to 0.02 Å, which is averaged out in the structure that is given."]}, "run_times": {"relaxation_and_ground_state": ["The learned potential PET-MAD, first guess at the structure, which DFT may not use (7 atoms): 10 s on 4 vCPUs (AMD EPYC).", "r²SCAN single point, 5 runs: from 6 s (7 atoms, 108 k-points, spin-polarised) to 19 s (7 atoms, 864 k-points, spin-polarised) on 4 vCPUs (AMD EPYC), summing to 51 s.", "r²SCAN single point, 6 runs (spin-polarised): from 8 s (14 atoms, 128 k-points, light settings) to 19 s (28 atoms, 64 k-points, light settings) on 16 vCPUs (AMD EPYC), summing to 76 s.", "r²SCAN relaxation, 3 runs (spin-polarised): from 11 s (7 atoms, 392 k-points, 6 steps) to 16 s (14 atoms, 200 k-points, 5 steps) on 16 vCPUs (AMD EPYC), summing to 39 s.", "r²SCAN single point with band energies (14 atoms, 432 k-points, bands at 282 k-points, spin-polarised): 33 s on 16 vCPUs (AMD EPYC).", "r²SCAN single point with density of states (14 atoms, 80 k-points, 640-point k-mesh for the density of states, spin-polarised): 10 s on 16 vCPUs (AMD EPYC).", "r²SCAN+SOC single point with density of states (14 atoms, 80 k-points, 640-point k-mesh for the density of states): 81 s on 16 vCPUs (AMD EPYC).", "Together these used 68 vCPU-minutes."]}}